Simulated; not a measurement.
{"formula": "V4GeC2As", "space_group": "P-6m2", "property": "Bader charges", "method": {"name": "r²SCAN, with Bader's analysis of the density", "program": "our DFT code", "known_error": "In our tests on over 100 crystals, our DFT code's and VASP's mean charges of an element differed by 0.01 e in the median, and by about 0.3 e at most, in perchlorates, where our DFT code's match a calculation with all the electrons."}, "notes": ["A Bader charge is not an oxidation state: in a salt it's usually smaller, and in an alloy it also counts how the atoms share the space.", "Our own script averages the atoms' charges, and gives any maximum of the density on a bond between two like atoms of a non-metal or metalloid to those atoms.", "Electrons between the atoms, as in an electride, count as an atom's unless the density has a maximum there."], "structure": {"cell": {"a": 3.054, "c": 11.658}, "sites": [["V", "2g", 0, 0, 0.3454], ["V", "2h", "1/3", "2/3", 0.1656], ["Ge", "1a", 0, 0, 0], ["C", "2i", "2/3", "1/3", 0.2541], ["As", "1d", "1/3", "2/3", 0.5]], "relaxed_in": "r²SCAN", "starting_structure": "a calculated one from the Open Quantum Materials Database"}, "values": {"mean_charges_e": {"V": 1.32, "Ge": -0.78, "C": -1.78, "As": -0.93}, "mean_basin_volumes_Å3": {"V": 8.8, "Ge": 18.8, "C": 11.1, "As": 18.1}}, "ground_state": {"method": "r²SCAN", "program": "our DFT code", "energy_above_hull_meV_per_atom": 22, "magnetic_order": "none"}, "run_times": {"this_property": ["Our DFT code, r²SCAN single point with Bader charges (8 atoms, 1,280 k-points): 24 s on 4 vCPUs (AMD EPYC)."]}}